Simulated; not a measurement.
{"formula": "Ag2NiF5", "space_group": "Pbam", "property": "orbital make-up of the electronic states", "method": {"name": "r²SCAN+U (U = 2.4 eV on Ni), with Löwdin's projections of the states", "program": "our DFT code", "known_error": "In our tests on eleven compounds of Cr to Ni, VASP's U, which acts on other orbitals than our DFT code's, gave the d states 1 to 9 points more of the valence edge, in one made the lowest empty state another band's, and moved the d states' centre up by up to 0.4 eV and the anion's p down by up to 0.6 in the five where those were compared, while another choice of orbitals often changes a share by 10 to 60% of itself."}, "notes": ["Our DFT code projects the states on free atoms' orbitals, made orthogonal by Löwdin's method, and our own script averages over energy, so counts and shares are approximate.", "A shell's centre is the mean energy of the middle 80% of its filled states, over all its element's atoms, and its marks are the means around their 10% and 90% points. Its count includes its share of the bonds, so a formally empty shell has one too.", "What a shell has below the lowest energy that is counted, as in the 2s bands of N, O and F, is left out, so its count can be short.", "Energies are from the Fermi level, and states are counted down to −12 eV. A shell may have gaps between its marks, so its centre is a mean and needn't be a level. Weight in a distant band can pull a mark far out, and the centre too.", "The U lowers the filled states of the shell that it acts on and raises the empty ones, so these figures depend on its size.", "Densities of states are of both spins, and are converged to about 5%, except beside narrow peaks and in dips. Those at the Fermi level are averaged over about 0.1 eV, so beside a steep edge they take in its tail.", "The rest of the states lies in shells that aren't named, such as most elements' outer s, or in no orbital, as between the atoms. Most metals' empty p shells aren't projected on, so their neighbours' counts and shares take in part of that weight.", "The remaining notes are on the crystal's structure and ground state.", "r²SCAN+U can choose the wrong magnetic order, or give one to a crystal that really has none."], "caution": "The crystal's structure or ground state is in some doubt; see the notes after the results.", "values": {"filled_shells": {"Ag 4d": {"electrons_per_atom": 9.6, "centre_eV": -1.63, "lower_mark_eV": -4.2, "upper_mark_eV": -0.6}, "Ni 3d": {"electrons_per_atom": 8.1, "centre_eV": -2.22, "lower_mark_eV": -5.3, "upper_mark_eV": -0.8}, "F 2p": {"electrons_per_atom": 5.7, "centre_eV": -3.63, "lower_mark_eV": -5.3, "upper_mark_eV": -1.0}}, "states_at_the_fermi_level_per_eV_per_atom": 0.17, "mean_states_per_eV_per_atom_in_ranges_from_the_fermi_level": {"−1.5 to 0 eV": 1.54, "−0.3 to 0 eV": 0.24, "0 to 0.3 eV": 0.27, "0 to 1.5 eV": 0.083}, "shares_at_the_fermi_level_percent": {"Ag 4d": 65, "F 2p": 31, "Ni 3d": 3, "the rest": 2}, "states_at_the_fermi_level_per_eV_per_atom_of_its_element": {"Ag 4d": 0.43, "Ni 3d": 0.044, "F 2p": 0.082}}, "structure": {"cell": {"a": 6.487, "b": 9.491, "c": 3.138}, "sites": [["Ag", "4g", -0.0141, 0.3265, 0], ["Ni", "2b", 0, 0, 0.5], ["F", "2d", 0, 0.5, 0.5], ["F", "4g", 0.1572, 0.9193, 0], ["F", "4h", 0.1558, 0.1828, 0.5]], "relaxed_in": "r²SCAN+U (U = 2.4 eV on Ni)", "starting_structure": "a calculated one from the Alexandria database"}, "ground_state": {"method": "r²SCAN+U", "program": "our DFT code", "energy_above_hull_meV_per_atom": 36, "magnetic_order": "ferromagnetic"}, "notes_on_the_results": {"notes": ["Within 1.5 eV of the Fermi level the density of states, per eV and atom and averaged over about 0.1 eV, is highest (2.51) at −1.35 eV. It stays above half of that from −1.78 to −0.48 eV, which reaches beyond those 1.5 eV. Within 1.5 eV of the Fermi level it is lowest (0.000) at the upper end of that range.", "The remaining notes are on the crystal's structure and ground state.", "The electrons with a U may settle in several states, and this is the lowest that a search found in this cell.", "The crystal comes out as a metal with its U, which suits insulators: a U favours moments, and an order of charges or orbitals that would open a gap can be missed."]}, "run_times": {"this_property": ["Our DFT code, r²SCAN+U single point with density of states (16 atoms, 264 k-points, 1,470-point k-mesh for the density of states, spin-polarised): 85 s on 16 vCPUs (AMD EPYC)."]}}